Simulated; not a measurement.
{"property": "formation energy and charge levels of a defect in a 2D semiconductor or insulator", "host": "monolayer SnS₂ (1T)", "formula": "SnS2", "defect": "Bi on a site of Sn beside O on a site of S", "symbol": "Bi_Sn–O_S", "series": ["Atoms on a site of Sn, beside O on a site of S, in monolayer SnS₂, with what is put in changing", "Monolayers with Bi on the site of a cation beside O on the site of an anion, with the host changing"], "method": "Plane-wave PAW DFT in our DFT code, on a free-standing monolayer that repeats only in its plane, with no symmetry and no vibrations. r²SCAN+rVV10 made 65 rough relaxations in a cell of 36 sites at one k-point, from different sites, remade bonds, random moves and net spins, and from the lowest neutral shapes among 120 relaxations in a learned potential. The search had no starts from the learned potential PET-MAD. In 3,051 other cases its starts gave a neutral form over 0.1 eV (4% of a typical gap) below the other first starts' in 1.0%, and such a form of another defect in 2.4%. That test covered only neutral states. r²SCAN+rVV10 relaxed the lowest few at each charge in the main cell of 108 sites at Γ, and HSE06, which has no dispersion here, relaxed the lowest few of those, and each charge's shape at the next. r²SCAN+rVV10 also tried HSE06's lowest. rev-vdW-DF2 relaxed only r²SCAN+rVV10's lowest, or failing that HSE06's. Each of these three functionals has its own lattice, which is held. Forces were brought under 0.025 eV/Å. The charges from −2 to +2 were tried. The screened hybrid is a single point on HSE06's structure. It is r²SCAN with a share of exact exchange that follows the sheet's calculated screening, from 13% at short range to 100% at long range. Spin–orbit coupling is only in the values that name it, which are single points with any moment along the normal. Each listed charge's lowest state in the main cell was tested by our DFT code's search for lower electronic states. A charged cell is corrected to a lone defect by our own form of the dielectric-slab correction (after Komsa and others, Phys. Rev. X 4, 031044), with r²SCAN+rVV10's static polarisabilities and the far atoms' potentials.", "lab_check_and_known_error": "This kind missed its lab check for levels, sites and ionisation energies, and passed it for the type of doping. The levels were measured by tunnelling in Mo and W dichalcogenides on substrates, while these sheets are free, and are themselves uncertain by 0.1 to 0.35 eV. With spin–orbit shifts added, HSE06's one-electron levels missed 21 measured depths by 0.30 eV on average (14% of the gap, against a mark of 10%), mostly by being shallower, and ordered 87% of clearly different pairs rightly. Its charge transition levels missed 12 by 0.29 eV (15%), the screened hybrid's by 0.27 (14%), and both ordered only 55% rightly. HSE06 had the measured type of doping in 24 of 26 cases, and the site, shape or spin in 10 of 14, some of them measured on thicker crystals, and two hosts' ionisation energies missed by 3% on average. Before doubtful measurements were set aside those were 25 of 29, 10 of 15 and, for three hosts, 6%. No formation energy was checked against a measurement. In r²SCAN+rVV10, and mostly in Mo and W dichalcogenides, a cell about twice as large moved formation energies and levels by 0.02 eV on average (under 1% of the mean energy or gap), though a shallow carrier's can move by 0.2. In that functional VASP repeated 49 formation energies to 0.02 eV on average (0.7% of their mean size), and 99 levels to under 0.01 eV (0.3% of the gap). In 59 cases from across this kind, a search with three times the starts found an HSE06 state that was over 0.1 eV lower (4% of a typical gap) at 10 of 195 charges, by up to 0.85 eV, though at none in a Mo or W dichalcogenide.", "definitions": "A defect counts as named while its guests stay near their sites and no other atom leaves its own by most of a bond. Other defects of the same atoms, such as swaps, weren't searched in full. Charge transition levels are thermodynamic, between the lowest shapes and spins found at each charge, and include the weakly screened energy of charging a sheet in vacuum. Of the band gaps, only the screened hybrid's and G₀W₀'s have that energy too, so a level just beyond another method's edge (a negative depth) can be inside a free sheet's gap. The screened hybrid's depths can be a few tenths of an eV too large, as its gap is mostly wider than G₀W₀'s and lacks spin–orbit coupling. A substrate or a dielectric would narrow the gap, and make donors and acceptors shallower. A carrier spreads over the cell if its mean weight on the outer half of the atoms is over 60% of that on all. A charge that is only such a carrier isn't counted, and a method that doesn't hold a charge has no value for its levels. A defect that is positive at mid-gap acts as a donor, and one that is negative as an acceptor, while a neutral one may still be a deep trap. There two charges are given where a level lies within 0.1 eV, and a neutral defect's spread carrier counts as given up. The screening length is 2π times the in-plane polarisability. One-electron levels are Kohn–Sham eigenvalues above that method's valence band, aligned by the far atoms with no charge correction. They're among the ten bands on either side of the last filled one, less those that spread over the cell. Without spin or spin–orbit coupling each holds two electrons. HSE06's solid reservoirs have r²SCAN+rVV10's cells, which are scaled to its own minimum unless they hold layers, chains or molecules. In a limit that is rich in one of the host's elements, the monolayer sets the other's, and no further compound is considered. A method in which the monolayer is unstable against its elements has no such limits. Heights count from the bent sheet, and nearest atoms are in Å from the defect's middle, with z along the normal. Moments are Hirshfeld's. A small v is a vacancy.", "notes": ["At the charge -2, r²SCAN+rVV10 didn't hold a further electron at the defect.", "In the screened hybrid the charge +2 isn't listed as stable, since it's the lowest only at Fermi levels where the perfect sheet itself traps carriers, or within 0.05 eV of those."], "host_values": {"lattice_constants_Å": {"HSE06": [3.66], "r²SCAN+rVV10": [3.655], "rev-vdW-DF2": [3.683]}, "bonds_in_HSE06_Å": {"Sn–S": [2.56]}, "band_gap_eV": {"HSE06": 2.52, "screened hybrid": 3.58, "r²SCAN+rVV10": 1.95, "rev-vdW-DF2": 1.48, "r²SCAN+rVV10 with spin–orbit coupling": 1.96, "G₀W₀ from r²SCAN, on HSE06's structure": 3.38}, "valence_band_from_the_vacuum_eV": {"HSE06": -7.44, "screened hybrid": -8.03, "r²SCAN+rVV10": -7.11, "rev-vdW-DF2": -6.95, "r²SCAN+rVV10 with spin–orbit coupling": -7.11}, "static_screening_length_in_r²SCAN+rVV10_Å": 46.2, "carriers_trapped_by_the_perfect_sheet": {"about": "In the same cells and methods, the sheet with no defect was searched for a pair of holes or of electrons that traps itself, from joined atoms and broken bonds, and in HSE06 for a single carrier, from a few distortions. A positive depth means that they are lower trapped than in the band, and a negative one that the state is metastable. No barrier to trapping was calculated, and none of this was checked against a measurement.", "states": [{"carriers": "two holes", "structure_in_HSE06": "Of the host's atoms, these have drawn together: S–S from 3.66 to 2.11 Å. Of the host's atoms, these have drawn apart: S–Sn from 2.56 to 3.73 Å and S–Sn from 2.56 to 3.74 Å. The sheet bends by 0.2 Å across the cell.", "transition": "(+2/0)", "above_the_valence_band_eV": {"HSE06": 0.08, "screened hybrid": 0.51, "r²SCAN+rVV10": -0.37}}]}, "formation_energy_eV_per_formula_unit": {"HSE06": -1.36, "r²SCAN+rVV10": -1.38, "rev-vdW-DF2": -1.11}}, "formation_energy_when_neutral_eV": {"from solid Bi (R-3m), O₂ gas, α-Sn and α-S": {"HSE06": 0.43, "r²SCAN+rVV10": 0.11, "rev-vdW-DF2": -0.14}, "on the two limits": "They are lower bounds, since a guest's own compounds with the host's elements may form first, which can raise them by several eV.", "Sn-rich, with Bi from solid Bi (R-3m) and O from O₂ gas": {"HSE06": -0.25, "r²SCAN+rVV10": -0.58, "rev-vdW-DF2": -0.69}, "S-rich, with Bi from solid Bi (R-3m) and O from O₂ gas": {"HSE06": -0.93, "r²SCAN+rVV10": -1.27, "rev-vdW-DF2": -1.25}}, "energy_to_part_it_into_its_two_neutral_defects_eV": {"HSE06": -0.04, "r²SCAN+rVV10": -0.05, "rev-vdW-DF2": -0.04}, "charge_with_the_Fermi_level_at_mid_gap": {"HSE06": "0 or -1", "screened hybrid": "0 or -1", "r²SCAN+rVV10": "0 or -1", "rev-vdW-DF2": "0 or -1"}, "charges_stable_within_the_gap": {"HSE06": [1, 0, -1], "screened hybrid": [1, 0, -1]}, "charge_transition_levels": [{"transition": "(+2/+1)", "from_the_vacuum_eV": {"HSE06": -7.63, "screened hybrid": -7.7, "r²SCAN+rVV10": -7.61, "rev-vdW-DF2": -7.57, "r²SCAN+rVV10 with spin–orbit coupling": -7.59}, "above_the_valence_band_eV": {"HSE06": -0.19, "screened hybrid": 0.33, "r²SCAN+rVV10": -0.5, "rev-vdW-DF2": -0.62, "r²SCAN+rVV10 with spin–orbit coupling": -0.48}, "below_the_conduction_band_eV": {"HSE06": 2.71, "screened hybrid": 3.25, "r²SCAN+rVV10": 2.45, "rev-vdW-DF2": 2.11, "r²SCAN+rVV10 with spin–orbit coupling": 2.43}, "notes_on_the_results": {"caution": ["In HSE06 and the screened hybrid the perfect sheet's own level for trapped holes is deeper than this one or within 0.2 eV of it, so in this step the defect holds them little better, if at all."]}}, {"transition": "(+1/0)", "from_the_vacuum_eV": {"HSE06": -6.41, "screened hybrid": -6.64, "r²SCAN+rVV10": -6.76, "rev-vdW-DF2": -6.55, "r²SCAN+rVV10 with spin–orbit coupling": -6.75}, "above_the_valence_band_eV": {"HSE06": 1.03, "screened hybrid": 1.38, "r²SCAN+rVV10": 0.35, "rev-vdW-DF2": 0.4, "r²SCAN+rVV10 with spin–orbit coupling": 0.37}, "below_the_conduction_band_eV": {"HSE06": 1.49, "screened hybrid": 2.2, "r²SCAN+rVV10": 1.6, "rev-vdW-DF2": 1.08, "r²SCAN+rVV10 with spin–orbit coupling": 1.59}}, {"transition": "(0/-1)", "from_the_vacuum_eV": {"HSE06": -6.19, "screened hybrid": -6.23, "r²SCAN+rVV10": -6.11, "rev-vdW-DF2": -6.18, "r²SCAN+rVV10 with spin–orbit coupling": -6.1}, "above_the_valence_band_eV": {"HSE06": 1.26, "screened hybrid": 1.8, "r²SCAN+rVV10": 1.0, "rev-vdW-DF2": 0.77, "r²SCAN+rVV10 with spin–orbit coupling": 1.01}, "below_the_conduction_band_eV": {"HSE06": 1.27, "screened hybrid": 1.78, "r²SCAN+rVV10": 0.95, "rev-vdW-DF2": 0.72, "r²SCAN+rVV10 with spin–orbit coupling": 0.94}}], "agreement_of_the_methods": "HSE06, r²SCAN+rVV10 and rev-vdW-DF2 disagree on the sign of the formation energy from the elements, and span 0.57 eV, or 133% of the largest. HSE06, screened hybrid, r²SCAN+rVV10 and rev-vdW-DF2 agree on its charge at mid-gap, though a level lies close to there. From the vacuum, the 4 functionals' (+2/+1) levels span 0.13 eV, or 5% of HSE06's gap. From the vacuum, the 4 functionals' (+1/0) levels span 0.35 eV, or 14% of HSE06's gap. From the vacuum, the 4 functionals' (0/-1) levels span 0.12 eV, or 5% of HSE06's gap.", "states": [{"charge": 2, "method": "HSE06", "net_spin_μB": 1, "structure": "One S lies 0.10 Å beyond the sheet's outer plane of atoms, with 1 S at 2.04 Å and 1 Sn at 2.49 Å. One Bi lies 0.37 Å along the normal and 0.20 Å sideways from a site of Sn, with 1 O at 2.30 Å and 4 S at 2.56, 2.70, 2.81 and 2.95 Å. One O lies 0.64 Å inwards and 0.35 Å sideways from a site of S, with 2 Sn at 2.09 Å and 1 Bi at 2.30 Å. A site of S is empty, and around it Sn–Sn is 4.06 Å, against 3.66 Å in the perfect sheet. Of the host's atoms, these have drawn apart: S–Sn from 2.56 to 3.41 Å and S–Sn from 2.56 to 3.57 Å. The sheet bends by 0.3 Å across the cell. The Bi and the O are 2.30 Å apart.", "largest_moments_μB": ["S 0.47", "S 0.26", "S 0.06"], "Bader_charges_e": ["S -0.28", "Bi +1.47", "O -1.26"], "one_electron_levels_in_the_gap_eV": {"HSE06": ["0.24: up, filled, 89% on S, 7% on Sn", "1.60: down, empty, 87% on S, 11% on Sn"], "r²SCAN+rVV10 with spin–orbit coupling": ["0.25: filled", "1.03: empty"]}, "charge_correction_eV": 2.45, "nearest_atoms": ["S -2.07 -0.22 1.31", "Bi 1.30 -0.26 0.25", "O 1.30 2.00 0.67", "S -2.11 1.81 1.43", "Sn -0.34 2.87 -0.30", "Sn 3.08 2.78 -0.12", "S 3.10 0.51 -1.40", "Sn -2.28 -0.39 -1.16", "S 1.25 -2.55 -1.39", "S -4.36 -1.64 1.45", "S 3.24 -1.58 1.60", "S -0.40 0.83 -1.90", "Sn -0.45 -3.93 -0.36", "S 1.39 3.94 -1.72", "S -0.48 4.81 1.30", "S 3.08 4.84 1.35", "S -2.25 -4.54 1.23", "S 4.83 1.70 1.44", "S 1.22 -4.71 1.38", "Sn 3.15 -3.64 0.08", "Sn 4.98 -0.47 0.10", "S -4.34 0.70 -1.66", "S -2.37 -2.70 -1.76", "Sn -4.21 2.81 -0.11"], "next_states_found": [{"higher_by_eV": {"HSE06": 0.05}, "net_spin_μB": 1, "structure": "One S lies 0.70 Å beyond the sheet's outer plane of atoms, with 1 S at 1.97 Å and 1 Sn at 2.63 Å. One Bi lies 0.42 Å along the normal and 0.19 Å sideways from a site of Sn, with 1 O at 2.31 Å and 4 S at 2.57, 2.74, 2.81 and 2.84 Å. One O lies 0.58 Å inwards and 0.35 Å sideways from a site of S, with 2 Sn at 2.08 and 2.10 Å and 1 Bi at 2.31 Å. A site of S is empty, and around it Sn–Sn is 3.96 Å, against 3.66 Å in the perfect sheet. Of the host's atoms, these have drawn apart: S–Sn from 2.56 to 3.56 Å and S–Sn from 2.56 to 3.72 Å. The sheet bends by 0.2 Å across the cell. The Bi and the O are 2.31 Å apart."}]}, {"charge": 1, "method": "HSE06", "net_spin_μB": 0, "structure": "One S lies 0.57 Å beyond the sheet's outer plane of atoms, with 1 S at 2.04 Å and 1 Sn at 2.49 Å. One Bi lies 0.38 Å along the normal and 0.26 Å sideways from a site of Sn, with 1 O at 2.28 Å and 4 S at 2.60, 2.76 and 2.84 (×2) Å. One O lies 0.61 Å inwards and 0.38 Å sideways from a site of S, with 2 Sn at 2.10 Å and 1 Bi at 2.28 Å. A site of S is empty, and around it Sn–Sn is 3.94 Å, against 3.66 Å in the perfect sheet. Of the host's atoms, these have drawn apart: S–Sn from 2.56 to 3.30 Å. The sheet bends by 0.2 Å across the cell. The Bi and the O are 2.28 Å apart.", "Bader_charges_e": ["S -0.38", "Bi +1.50", "O -1.26"], "one_electron_levels_in_the_gap_eV": {"HSE06": ["0.07: filled, 90% on S, 6% on Sn", "0.32: filled, 86% on S, 7% on Sn, 5% on Bi"], "r²SCAN+rVV10 with spin–orbit coupling": ["0.08 (×2): filled", "0.34 (×2): filled"]}, "charge_correction_eV": 0.62, "nearest_atoms": ["S -1.72 0.01 2.01", "Bi 1.15 -0.31 0.43", "O 1.21 1.93 0.85", "S -2.17 1.98 1.71", "Sn 2.97 2.66 -0.03", "Sn -0.48 2.76 -0.09", "S 2.97 0.41 -1.27", "S 1.15 -2.64 -1.21", "Sn -2.56 -0.64 -0.25", "S -0.71 0.59 -1.40", "S 3.23 -1.74 1.75", "Sn -0.58 -4.04 -0.24", "S 1.23 3.77 -1.62", "S -4.36 -1.75 1.32", "S 2.98 4.77 1.38", "S -0.54 4.84 1.37", "S 4.75 1.61 1.52", "S -2.42 -4.76 1.31", "S -2.39 -2.71 -1.53", "Sn 3.03 -3.72 0.20", "S 1.10 -4.85 1.49", "Sn 4.85 -0.59 0.20"], "next_states_found": [{"higher_by_eV": {"HSE06": 0.47}, "net_spin_μB": 0, "structure": "One Bi lies 0.12 Å along the normal and 0.08 Å sideways from a site of Sn, with 1 O at 2.22 Å and 5 S at 2.57 (×2), 2.61 (×2) and 2.63 Å. One O lies 0.76 Å inwards from a site of S, with 2 Sn at 2.16 Å and 1 Bi at 2.22 Å. The two sites are 2.56 Å apart. The Bi and the O are 2.23 Å apart."}]}, {"charge": 0, "method": "HSE06", "net_spin_μB": 1, "structure": "One Bi lies 0.08 Å sideways from a site of Sn, with 1 O at 2.33 Å and 5 S at 2.66 (×2), 2.70 and 2.72 (×2) Å. One O lies 0.72 Å inwards and 0.18 Å sideways from a site of S, with 2 Sn at 2.11 Å and 1 Bi at 2.33 Å. The two sites are 2.56 Å apart. The Bi and the O are 2.34 Å apart.", "largest_moments_μB": ["S 0.18", "S 0.18", "S 0.15", "S 0.15", "Bi 0.11", "S 0.08", "O 0.06"], "Bader_charges_e": ["Bi +1.58", "O -1.25"], "one_electron_levels_in_the_gap_eV": {"HSE06": ["0.48: up, filled, 75% on S, 14% on Bi, 6% on O, 5% on Sn", "1.28: down, empty, 74% on S, 14% on Bi, 6% on Sn, 5% on O"], "r²SCAN+rVV10 with spin–orbit coupling": ["0.44: filled", "0.82: empty"]}, "nearest_atoms": ["Bi 0.00 -1.11 -0.12", "O 0.00 1.11 0.61", "Sn -1.74 1.99 -0.19", "Sn 1.74 1.99 -0.18", "S -1.92 -2.26 1.43", "S 1.91 -2.26 1.44", "S 1.95 -0.11 -1.63", "S -1.94 -0.11 -1.64", "S 0.00 -3.42 -1.52", "S 0.00 3.13 -1.68", "S -1.77 4.05 1.32", "S 1.77 4.05 1.33", "S 3.53 0.94 1.36", "S -3.53 0.94 1.34", "Sn 1.83 -4.37 -0.02", "Sn -1.83 -4.37 -0.03", "Sn 3.68 -1.19 -0.05", "Sn -3.68 -1.19 -0.07"], "next_states_found": [{"higher_by_eV": {"HSE06": 1.12}, "net_spin_μB": 1, "structure": "One S lies 0.54 Å beyond the sheet's outer plane of atoms, with 1 S at 2.04 Å and 1 Sn at 2.50 Å. One Bi lies 0.33 Å along the normal and 0.25 Å sideways from a site of Sn, with 1 O at 2.28 Å and 4 S at 2.60, 2.75, 2.83 and 2.85 Å. One O lies 0.62 Å inwards and 0.37 Å sideways from a site of S, with 2 Sn at 2.10 Å and 1 Bi at 2.28 Å. A site of S is empty, and around it Sn–Sn is 3.93 Å, against 3.66 Å in the perfect sheet. Of the host's atoms, these have drawn apart: S–Sn from 2.56 to 3.29 Å. The sheet bends by 0.2 Å across the cell. The Bi and the O are 2.28 Å apart."}]}, {"charge": -1, "method": "HSE06", "net_spin_μB": 0, "structure": "One Bi lies 0.12 Å along the normal and 0.11 Å sideways from a site of Sn, with 1 O at 2.41 Å and 5 S at 2.74 (×3) and 2.83 (×2) Å. One O lies 0.66 Å inwards and 0.34 Å sideways from a site of S, with 2 Sn at 2.08 Å and 1 Bi at 2.41 Å. The two sites are 2.56 Å apart. The sheet bends by 0.2 Å across the cell. The Bi and the O are 2.41 Å apart.", "Bader_charges_e": ["Bi +1.51", "O -1.27"], "one_electron_levels_in_the_gap_eV": {"HSE06": ["0.13: filled, 93% on S, 6% on Sn", "0.63: filled, 77% on S, 12% on Bi, 6% on Sn, 5% on O"], "r²SCAN+rVV10 with spin–orbit coupling": ["0.15 (×2): filled", "0.64 (×2): filled"]}, "charge_correction_eV": 0.59, "nearest_atoms": ["Bi 0.00 -1.17 0.12", "O 0.00 1.17 0.71", "Sn -1.73 1.90 -0.17", "Sn 1.73 1.90 -0.17", "S 0.00 -3.47 -1.37", "S -1.95 -0.21 -1.54", "S 1.95 -0.21 -1.54", "S 2.06 -2.44 1.59", "S -2.06 -2.44 1.59", "S 0.00 3.05 -1.70", "S -1.78 3.99 1.31", "S 1.78 3.99 1.31", "S 3.55 0.88 1.40", "S -3.55 0.88 1.40", "Sn 3.66 -1.28 0.02", "Sn -3.65 -1.28 0.02", "Sn 1.84 -4.44 0.09", "Sn -1.84 -4.44 0.09"]}], "lowest_neutral_shapes_of_the_search": [{"method": "r²SCAN+rVV10, roughly, in the small cell", "above_the_lowest_eV": 0.0, "net_spin_μB": 1, "structure": "One Bi lies 0.09 Å sideways from a site of Sn, with 1 O at 2.33 Å and 5 S at 2.67 (×2), 2.71 and 2.75 (×2) Å. One O lies 0.70 Å inwards and 0.19 Å sideways from a site of S, with 2 Sn at 2.12 Å and 1 Bi at 2.33 Å. The two sites are 2.57 Å apart. The Bi and the O are 2.32 Å apart."}, {"method": "r²SCAN+rVV10, roughly, in the small cell", "above_the_lowest_eV": 1.16, "net_spin_μB": 1, "structure": "One S lies 0.45 Å beyond the sheet's outer plane of atoms, with 1 S at 2.05 Å and 1 Sn at 2.51 Å. One Bi lies 0.21 Å along the normal and 0.14 Å sideways from a site of Sn, with 1 O at 2.35 Å and 4 S at 2.63, 2.75, 2.79 and 2.86 Å. One O lies 0.68 Å inwards and 0.31 Å sideways from a site of S, with 2 Sn at 2.08 Å and 1 Bi at 2.35 Å. A site of S is empty, and around it Sn–Sn is 3.65 Å, against 3.66 Å in the perfect sheet. Of the host's atoms, these have drawn apart: S–Sn from 2.57 to 3.31 Å. The Bi and the O are 2.35 Å apart."}], "run_times": ["r²SCAN+rVV10 single point in our DFT code (36 atoms): 12 s on 4 vCPUs (AMD EPYC).", "r²SCAN+rVV10 rough relaxations of the search, up to eight in turn, in our DFT code, 14 runs (36 atoms): 38 to 1,137 s each on 4 vCPUs (AMD EPYC 9755).", "relaxations with a learned potential, and not DFT (36 atoms): 6 s on one shared H100.", "r²SCAN+rVV10 single point in our DFT code, 6 runs (108 atoms): 35 to 252 s each on 16 vCPUs (AMD EPYC, AMD EPYC 9755).", "r²SCAN+rVV10 relaxation in our DFT code, 8 runs (108 atoms): 185 to 710 s each on 16 vCPUs (AMD EPYC 9755, Intel Xeon 6975P-C).", "HSE06 single point in our DFT code (108 atoms): 15 s on one H200.", "HSE06 relaxation in our DFT code, 12 runs (108 atoms): 22 to 35 s each on one H100.", "HSE06 search for a lower electronic state in our DFT code, 5 runs (108 atoms): 36 to 51 s each on one H100.", "r²SCAN+rVV10 search for a lower electronic state in our DFT code, 5 runs (108 atoms): 296 to 490 s each on 16 vCPUs (AMD EPYC 9755).", "screened hybrid single point in our DFT code (108 atoms): 28 s on one H200.", "screened hybrid single point with a search for a lower electronic state in our DFT code, 4 runs (108 atoms): 50 to 106 s each on one H100.", "rev-vdW-DF2 single point in our DFT code (108 atoms): 37 s on 16 vCPUs (AMD EPYC).", "rev-vdW-DF2 relaxation with a search for a lower electronic state in our DFT code, 4 runs (108 atoms): 175 to 475 s each on 16 vCPUs (AMD EPYC 9755).", "r²SCAN+rVV10 spin–orbit single point in our DFT code (108 atoms): 14 s on one H200.", "r²SCAN+rVV10 spin–orbit single point with a search for a lower electronic state in our DFT code, 4 runs (108 atoms): 13 to 32 s each on one H100."]}